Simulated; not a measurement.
{"material": "Ti(0001) on N-ended Ta₂N(−12−11) (ε-Fe₂N structure)", "family": "metal films on ceramics with which they would react", "design": {"metal": "Ti(0001)", "substrate": "Ta2N(-12-11):N"}, "interface": "Ti(0001) on N-ended Ta₂N(−12−11) (ε-Fe₂N structure)", "metal_structure": "hcp", "model": "A clean film on a clean face, at 0 K. It is strained to a common cell with at least six of its atoms to a layer, and never to a smaller one or a multiple of that, even where the two lattices match, so it usually meets the face at many different sites. The work of adhesion is the work to part them, or twice the metal's surface energy if that is less. The contact angle follows from it by the Young–Dupré equation.", "method": "r²SCAN+rVV10 with PAW at 450 eV, in the DFT code. The learned potential PET-MAD searched for the face's reconstruction and the film's placing, and DFT relaxed the lowest that it found, with the ceramic's lower half held and the film's outer layers rigid. There is no dipole correction. Each material's crystal and surface energy, and an insulator's band edges, were calculated once beforehand, and aren't among this design's timed runs.", "check_against_measurements": {"summary": "This method failed its check. On 45 pairs that would react, changes in the work of adhesion were 1.3 J/m² from those of liquid drops, mostly read at second hand, where 0.45 was allowed and predicting none gives 0.94. Under half of the large changes had the right sign. The drops' works were divided by 0.78, for temperature. A real drop lies on the products of its reaction, while this film lies on the unreacted crystal. The angle was not scored, and the height and any barrier are unchecked.", "properties": {}}, "known_limit": "The work to part is the strained film's, while the metal's surface energy is the unstrained one. The contact angle, the cap on the work of adhesion and any interface energy therefore mix the two, and may be biased where the strain changes the film's area by over 5%, as it does in this cell. The size of that bias wasn't calculated.", "warnings": ["This face's ending names its highest atoms, or an ionic crystal's highest cation, which needn't make up its whole outer plane."], "work_of_adhesion_J_per_m2": 4.78, "work_to_part_J_per_m2": 4.78, "work_to_part_before_sides_relax_J_per_m2": 5.66, "work_to_part_by_PET_MAD_J_per_m2": 4.46, "given_back_as_sides_relax_J_per_m2": {"film": 0.39, "ceramic": 0.48}, "contact_angle_degrees": 9, "metal_surface_energy_J_per_m2": 2.4, "ceramic_surface_energy_mean_of_both_faces_J_per_m2": 2.78, "first_layer_above_highest_ceramic_atom_angstrom": 1.24, "first_layer_to_nearest_ceramic_atom": {"Ti–Ta": {"least_angstrom": 2.71, "mean_angstrom": 2.82, "film_atoms": 15, "film_atoms_near_the_least": 15, "near_means_within_angstrom": 0.35}, "Ti–N": {"least_angstrom": 1.99, "mean_angstrom": 2.6, "film_atoms": 15, "film_atoms_near_the_least": 10, "near_means_within_angstrom": 0.35}}, "in_the_top_angstrom_of_a_cell_of_the_bare_face": "3 N and 2 Ta", "area_angstrom2": 102.1, "film_principal_strains": [-0.0141, -0.07], "angle_as_laid_between_film_shortest_in_plane_bond_and_face_shortest_repeat_degrees": 0.0, "k_mesh": [4, 2, 1], "crystals": ["Ta₂N is indexed in P-31m, with a = 5.279 Å, c = 4.921 Å, as DFT relaxed it. It started from the Materials Project's entry mp-1079438, which PET-MAD relaxed first."], "structure_relaxed_by_PET_MAD": {"cell_angstrom": [[7.217, 0.0, 0.0], [2.849, 14.149, 0.0], [0.0, 0.0, 27.86]], "elements": ["Ta", "Ta", "Ta", "Ta", "Ta", "Ta", "N", "N", "N", "N", "Ta", "Ta", "Ta", "Ta", "Ta", "Ta", "N", "N", "Ta", "Ta", "Ta", "Ta", "Ta", "Ta", "N", "N", "N", "N", "Ta", "Ta", "Ta", "Ta", "Ta", "Ta", "N", "N", "Ta", "Ta", "Ta", "Ta", "Ta", "Ta", "N", "N", "N", "N", "Ta", "Ta", "Ta", "Ta", "Ta", "Ta", "N", "N", "Ta", "Ta", "Ta", "Ta", "Ta", "Ta", "N", "N", "N", "N", "Ta", "Ta", "Ta", "Ta", "Ta", "Ta", "N", "N", "Ti", "Ti", "Ti", "Ti", "Ti", "Ti", "Ti", "Ti", "Ti", "Ti", "Ti", "Ti", "Ti", "Ti", "Ti", "Ti", "Ti", "Ti", "Ti", "Ti", "Ti", "Ti", "Ti", "Ti", "Ti", "Ti", "Ti", "Ti", "Ti", "Ti", "Ti", "Ti", "Ti", "Ti", "Ti", "Ti", "Ti", "Ti", "Ti", "Ti", "Ti", "Ti", "Ti", "Ti", "Ti", "Ti", "Ti", "Ti", "Ti", "Ti", "Ti", "Ti", "Ti", "Ti", "Ti", "Ti", "Ti", "Ti", "Ti", "Ti"], "positions_angstrom": [[1.958, 1.602, 5.676], [3.382, 8.676, 5.676], [7.266, 3.865, 5.649], [8.69, 10.94, 5.649], [5.224, 6.359, 5.649], [6.648, 13.434, 5.649], [7.007, 1.796, 5.5], [8.431, 8.871, 5.5], [3.145, 6.513, 5.501], [4.569, 13.588, 5.501], [2.906, 4.387, 5.88], [4.33, 11.462, 5.88], [4.875, 1.981, 5.88], [6.3, 9.056, 5.88], [8.278, 6.776, 5.95], [9.702, 13.851, 5.95], [6.759, 5.533, 6.813], [8.183, 12.608, 6.813], [5.252, 4.3, 7.81], [6.677, 11.374, 7.81], [7.16, 1.908, 7.843], [8.584, 8.983, 7.843], [3.284, 6.642, 7.844], [4.708, 13.716, 7.844], [3.113, 4.486, 7.971], [4.538, 11.561, 7.971], [5.013, 2.166, 7.97], [6.437, 9.24, 7.97], [4.836, 0.018, 8.198], [6.26, 7.093, 8.198], [0.973, 4.736, 8.197], [2.398, 11.811, 8.197], [2.894, 2.368, 8.208], [4.318, 9.442, 8.208], [1.424, 1.166, 9.18], [2.849, 8.241, 9.18], [8.597, 7.02, 10.186], [9.998, 14.104, 10.165], [3.277, 4.71, 10.217], [4.728, 11.732, 10.121], [5.193, 2.334, 10.157], [6.663, 9.389, 10.128], [5.021, 0.191, 10.356], [6.469, 7.25, 10.391], [1.135, 4.892, 10.369], [2.601, 11.971, 10.356], [0.957, 2.754, 10.523], [2.411, 9.837, 10.509], [2.893, 0.398, 10.51], [4.339, 7.452, 10.562], [6.217, 5.115, 10.574], [7.683, 12.192, 10.491], [4.708, 3.91, 11.574], [6.212, 10.991, 11.47], [3.171, 2.711, 12.526], [4.734, 9.801, 12.452], [5.127, 0.325, 12.529], [6.734, 7.518, 12.579], [1.047, 4.982, 12.596], [2.804, 12.108, 12.53], [1.057, 2.796, 12.683], [2.614, 9.96, 12.665], [2.998, 0.566, 12.668], [4.594, 7.666, 12.721], [4.6, 5.509, 13.079], [5.692, 12.604, 12.738], [6.18, 2.967, 12.82], [7.74, 10.259, 12.766], [0.859, 0.685, 12.825], [2.472, 7.8, 12.862], [8.298, 6.657, 13.909], [9.423, 13.668, 13.822], [9.332, 7.694, 15.539], [6.835, 6.51, 15.246], [11.589, 5.739, 15.862], [9.977, 10.229, 14.768], [7.259, 9.373, 15.298], [11.982, 8.166, 14.788], [10.817, 13.145, 15.262], [8.001, 12.42, 14.766], [12.594, 11.146, 15.073], [11.343, 16.798, 14.789], [8.952, 15.206, 15.183], [13.221, 14.624, 14.808], [12.257, 19.258, 15.012], [9.267, 18.08, 15.422], [14.117, 17.176, 15.159], [10.485, 9.068, 17.554], [7.839, 8.094, 17.738], [12.544, 7.229, 17.684], [11.029, 11.812, 17.655], [8.412, 10.908, 17.363], [13.026, 9.993, 17.633], [11.616, 14.722, 17.439], [9.018, 13.634, 17.562], [13.534, 12.799, 17.29], [12.239, 17.514, 17.475], [9.633, 16.448, 17.661], [14.257, 15.517, 17.495], [9.85, 6.203, 17.809], [10.188, 19.355, 17.657], [14.835, 18.293, 17.805], [9.567, 7.683, 20.047], [6.971, 6.74, 20.047], [11.593, 5.796, 20.047], [10.137, 10.513, 20.047], [7.541, 9.569, 20.047], [12.162, 8.626, 20.047], [10.706, 13.342, 20.047], [8.111, 12.399, 20.047], [12.732, 11.456, 20.047], [11.276, 16.172, 20.047], [8.681, 15.229, 20.047], [13.302, 14.286, 20.047], [11.846, 19.002, 20.047], [9.25, 18.059, 20.047], [13.872, 17.116, 20.047], [10.622, 8.94, 22.36], [8.026, 7.997, 22.36], [12.648, 7.054, 22.36], [11.192, 11.77, 22.36], [8.596, 10.827, 22.36], [13.218, 9.884, 22.36], [11.762, 14.6, 22.36], [9.166, 13.657, 22.36], [13.787, 12.714, 22.36], [12.331, 17.43, 22.36], [9.736, 16.487, 22.36], [14.357, 15.544, 22.36], [10.052, 6.111, 22.36], [10.306, 19.317, 22.36], [14.927, 18.373, 22.36]]}, "structure_relaxed_by_DFT": {"cell_angstrom": [[7.217, 0.0, 0.0], [2.849, 14.149, 0.0], [0.0, 0.0, 27.86]], "elements": ["Ta", "Ta", "Ta", "Ta", "Ta", "Ta", "N", "N", "N", "N", "Ta", "Ta", "Ta", "Ta", "Ta", "Ta", "N", "N", "Ta", "Ta", "Ta", "Ta", "Ta", "Ta", "N", "N", "N", "N", "Ta", "Ta", "Ta", "Ta", "Ta", "Ta", "N", "N", "Ta", "Ta", "Ta", "Ta", "Ta", "Ta", "N", "N", "N", "N", "Ta", "Ta", "Ta", "Ta", "Ta", "Ta", "N", "N", "Ta", "Ta", "Ta", "Ta", "Ta", "Ta", "N", "N", "N", "N", "Ta", "Ta", "Ta", "Ta", "Ta", "Ta", "N", "N", "Ti", "Ti", "Ti", "Ti", "Ti", "Ti", "Ti", "Ti", "Ti", "Ti", "Ti", "Ti", "Ti", "Ti", "Ti", "Ti", "Ti", "Ti", "Ti", "Ti", "Ti", "Ti", "Ti", "Ti", "Ti", "Ti", "Ti", "Ti", "Ti", "Ti", "Ti", "Ti", "Ti", "Ti", "Ti", "Ti", "Ti", "Ti", "Ti", "Ti", "Ti", "Ti", "Ti", "Ti", "Ti", "Ti", "Ti", "Ti", "Ti", "Ti", "Ti", "Ti", "Ti", "Ti", "Ti", "Ti", "Ti", "Ti", "Ti", "Ti"], "positions_angstrom": [[1.958, 1.602, 5.676], [3.382, 8.676, 5.676], [7.266, 3.865, 5.649], [8.69, 10.94, 5.649], [5.224, 6.359, 5.649], [6.648, 13.434, 5.649], [7.007, 1.796, 5.5], [8.431, 8.871, 5.5], [3.145, 6.513, 5.501], [4.569, 13.588, 5.501], [2.906, 4.387, 5.88], [4.33, 11.462, 5.88], [4.875, 1.981, 5.88], [6.3, 9.056, 5.88], [8.278, 6.776, 5.95], [9.702, 13.851, 5.95], [6.759, 5.533, 6.813], [8.183, 12.608, 6.813], [5.252, 4.3, 7.81], [6.677, 11.374, 7.81], [7.16, 1.908, 7.843], [8.584, 8.983, 7.843], [3.284, 6.642, 7.844], [4.708, 13.716, 7.844], [3.113, 4.486, 7.971], [4.538, 11.561, 7.971], [5.013, 2.166, 7.97], [6.437, 9.24, 7.97], [4.836, 0.018, 8.198], [6.26, 7.093, 8.198], [0.973, 4.736, 8.197], [2.398, 11.811, 8.197], [2.894, 2.368, 8.208], [4.318, 9.442, 8.208], [1.424, 1.166, 9.18], [2.849, 8.241, 9.18], [8.591, 7.029, 10.157], [10.001, 14.107, 10.148], [3.319, 4.72, 10.199], [4.746, 11.762, 10.112], [5.234, 2.349, 10.155], [6.693, 9.412, 10.118], [5.033, 0.197, 10.337], [6.475, 7.259, 10.375], [1.168, 4.909, 10.359], [2.606, 11.979, 10.342], [0.967, 2.763, 10.5], [2.413, 9.846, 10.493], [2.9, 0.399, 10.492], [4.362, 7.482, 10.523], [6.241, 5.13, 10.584], [7.694, 12.198, 10.509], [4.744, 3.922, 11.582], [6.221, 10.995, 11.465], [3.221, 2.691, 12.48], [4.74, 9.801, 12.406], [5.165, 0.327, 12.473], [6.736, 7.512, 12.53], [1.205, 4.98, 12.529], [2.811, 12.121, 12.484], [1.129, 2.808, 12.672], [2.63, 9.973, 12.632], [3.044, 0.57, 12.638], [4.585, 7.68, 12.682], [4.496, 5.541, 13.026], [5.693, 12.606, 12.735], [6.252, 3.004, 12.822], [7.741, 10.235, 12.779], [0.889, 0.692, 12.751], [2.454, 7.812, 12.767], [8.335, 6.624, 13.862], [9.446, 13.679, 13.798], [9.359, 7.708, 15.459], [6.873, 6.507, 15.215], [11.641, 5.692, 15.805], [9.993, 10.259, 14.72], [7.296, 9.393, 15.317], [11.992, 8.165, 14.738], [10.856, 13.213, 15.221], [8.053, 12.417, 14.729], [12.594, 11.15, 15.02], [11.404, 16.692, 14.822], [8.993, 15.26, 15.078], [13.281, 14.571, 14.748], [12.243, 19.23, 15.07], [9.282, 18.029, 15.433], [14.112, 17.155, 15.112], [10.457, 9.073, 17.486], [7.824, 8.074, 17.677], [12.518, 7.258, 17.587], [11.002, 11.768, 17.549], [8.424, 10.909, 17.355], [13.001, 9.96, 17.552], [11.645, 14.726, 17.415], [8.961, 13.655, 17.499], [13.523, 12.74, 17.297], [12.198, 17.536, 17.472], [9.621, 16.4, 17.594], [14.228, 15.518, 17.442], [9.833, 6.202, 17.718], [10.142, 19.355, 17.59], [14.788, 18.218, 17.726], [9.563, 7.677, 19.989], [6.967, 6.734, 19.989], [11.589, 5.791, 19.989], [10.133, 10.507, 19.989], [7.537, 9.564, 19.989], [12.158, 8.62, 19.989], [10.702, 13.337, 19.989], [8.107, 12.394, 19.989], [12.728, 11.45, 19.989], [11.272, 16.167, 19.989], [8.677, 15.224, 19.989], [13.298, 14.28, 19.989], [11.842, 18.997, 19.989], [9.246, 18.053, 19.989], [13.868, 17.11, 19.989], [10.618, 8.935, 22.302], [8.023, 7.992, 22.302], [12.644, 7.048, 22.302], [11.188, 11.765, 22.302], [8.592, 10.822, 22.302], [13.214, 9.878, 22.302], [11.758, 14.595, 22.302], [9.162, 13.651, 22.302], [13.783, 12.708, 22.302], [12.327, 17.424, 22.302], [9.732, 16.481, 22.302], [14.353, 15.538, 22.302], [10.048, 6.105, 22.302], [10.302, 19.311, 22.302], [14.923, 18.368, 22.302]]}, "notes_on_the_results": {"warnings": ["The ceramic's top, from which the height is taken, is at its highest N, and 0.22 Å above the bare face's. Of the atoms in its outer 1 Å, 2 of 6 N have risen by 0.15 to 0.22 Å, 4 of 6 Ta have risen by 0.12 to 0.41 Å and 4 of 6 N have sunk by 0.15 to 0.20 Å. The rest have kept their heights within 0.1 Å.", "By PET-MAD's energies of known phases, these two would react, by 0.26 eV an atom. This is their contact before any new phase has grown."]}, "run_times": ["search of a film's placings with PET-MAD (132 atoms): 102 s on 16 vCPUs (AMD EPYC).", "r²SCAN+rVV10 relaxation of a slab, 5 runs (60 to 132 atoms): 92 to 1,192 s each on 16 vCPUs (Intel Xeon)."]}